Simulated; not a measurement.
{"formula": "YbRh2Ge2", "space_group": "I4/mmm", "property": "surface energy and work function", "of": {"face": "(0 0 1)", "termination": "half a plane of Yb, with Ge at 1.28 Å beneath it as cut"}, "method": {"name": "r²SCAN on a slab", "program": "dft", "known_error": "In our r²SCAN tests, work functions were 0.2 eV too low on average and up to 0.7 (37 faces of 16 crystals), and five elements' mean surface energies within 21% of measurement; compounds' are untested."}, "notes": ["The surface stress is rough: in our test on one face of a metal, it went from 0.8 to 1.9 N/m with the mesh and the thickness.", "The cut leaves half of one plane on each side, and a face that ends in a whole plane can have very different values.", "The cut breaks 23.6 Yb–Ge (3.18 Å), 23.6 Yb–Rh (3.30 Å) and 5.9 Ge–Ge (2.56 Å) bonds per nm², for the two new faces together.", "The slab is bare and stoichiometric. A learned potential (PET-OMat) chose its cut and starting positions, from which r²SCAN relaxed it. A reconstruction may have been missed, and no other thickness was tried.", "The values leave out spin–orbit coupling.", "The remaining notes are on the crystal's structure and ground state.", "r²SCAN binds trivalent Yb too weakly, by about 0.6 eV for each Yb atom beyond its usual error, and divalent YbCl₂ by 0.4, in our tests against measurement. It also puts Yb's filled 4f levels too high, which narrows the gap of a compound of divalent Yb or closes it."], "caution": "The crystal's structure or ground state is in some doubt; see the notes after the results.", "values": {"surface_energy_J_per_m2": 1.25, "work_function_eV": 2.48, "tensile_surface_stress_averaged_over_directions_N_per_m": 0.4, "outer_atoms_move_out_from_slab_middle_A": {"Yb": -0.45}}, "structure": {"cell": {"a": 4.118, "c": 10.319}, "sites": [["Yb", "2a", 0, 0, 0], ["Rh", "4d", 0, 0.5, 0.25], ["Ge", "4e", 0, 0, 0.3761]], "relaxed_in": "r²SCAN", "starting_structure": "a calculated one from the Materials Project", "slab": {"atoms": 30, "thickness_A": 15.5, "surface_cell": {"a": 5.82, "b": 5.82, "gamma": 90.0}}}, "ground_state": {"method": "r²SCAN", "program": "dft", "energy_above_hull_meV_per_atom": 0, "magnetic_order": "none"}, "notes_on_the_results": {"notes": ["Another cut of this face gives 1.21 J/m², as the mean of its two sides.", "The remaining notes are on the crystal's structure and ground state.", "Spin–orbit coupling takes the ground state's density of states at the Fermi level from 0.49 to 1.03 per eV per atom. So large a change may come from a sharp peak, and is then unreliable."]}, "run_times": {"this_property": ["The learned potential PET-OMat, first guess at the structure, which DFT may not use (5 atoms): 7 s on 4 vCPUs (Intel Xeon).", "The learned potential PET-OMat, screening and relaxations of candidate slabs, 3 runs (at most 112 atoms): from 39 s (1 face) to 2.2 min (13 faces) on 16 vCPUs (Intel Xeon), summing to 3.7 min.", "r²SCAN relaxation in a fixed cell, 5 runs (cell with vacuum): from 25 s (15 atoms, 81 k-points, 5 steps) to 2.4 min (40 atoms, 36 k-points, 6 steps) on 16 vCPUs, summing to 6.2 min.", "r²SCAN single point, 4 runs: from 64 s (5 atoms, 2,548 k-points) to 2.0 min (15 atoms, 196 k-points, cell with vacuum) on 4 vCPUs (Intel Xeon), summing to 6.0 min.", "r²SCAN single point, 6 runs: from 15 s (10 atoms, 1,300 k-points) to 2.5 min (30 atoms, 98 k-points, cell with vacuum) on 16 vCPUs, summing to 7.5 min.", "Together these used 5.0 vCPU-hours.", "These runs were for 5 cuts of its faces together."]}}